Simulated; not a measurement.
{"material": "amorphous SiO₂/largely crystalline HfO₂ with an oxide layer of 50% Pm and 50% Zr, at 3.6×10¹⁴ cations/cm²", "family": "thinner and thicker dipole layers between amorphous silica and largely crystalline hafnia", "design": {"dopant": "Pm", "codopant": "Zr", "share": 50, "cations": 4}, "added_cations_1e14_per_cm2": {"Pm": 1.81, "Zr": 1.81}, "method": "Learned potentials made this structure. NEP89 quenched the two films, and PET-MAD relaxed them, and then, with every mass set to 25 u, melted the middle of the stack at 5000 K, held it at 3200 K for 4.5 ps, cooled it to 1400 K in 9 ps and then to 100 K, and relaxed it. r²SCAN in our DFT code at 500 eV (PAW, Γ point, dipole correction) then relaxed it for up to 12 steps, towards 0.12 eV/Å. Atoms tagged 0 stayed where the potentials put them, and those tagged 2 moved as one body. The undoped stacks' and crystalline oxides' values were calculated beforehand in our DFT code, with the same PAW files. A threshold shift is the vacuum step of a blank, which is the same stack with a layer of HfO₂, less this stack's. The learned potential is poor for open 4f shells, so it melted La in place of Pm, and only the DFT relaxation tells the two apart. There Pm is trivalent, with its 4f electrons held in the core, so their levels are left out of the gap. The blank's layer has as many cations as this one. What HSE06 adds to the blank is taken from a blank with eight. No cell was tested for whether bonds still join the silica to the hafnia.", "check_against_measurements": "At this dose the method failed its check. With La, Al and Y, mean shifts from the blank were 0.165 V off, where predicting no shift gives 0.166, though the three came out in the measured order. From the stack with no layer, which wasn't the check's zero, they were 0.05 V off. The measured values were interpolated or scaled from other doses, and the other elements and quantities are unchecked at this one. No measured shift was compared for Pm. No measured shift was compared for Zr.", "limits": "There is no silicon channel, gate metal or fixed charge, and the layer was put at the interface by hand. The potentials have no explicit long-range electrostatics. PET-MAD's energies favour large dipoles more than r²SCAN's do, so it probably exaggerates differences between layers. The slab's free faces can set its gap. The melt's height is fixed by an assumed volume for each oxide, which the added thickness mostly repeats.", "note": "This is one small glass. Its step scatters from glass to glass by 0.6 to 1.2 V, depending on the layer, so only the mean of many is a prediction. A state's shares are as our DFT code divides it among the atoms, and another division would give other shares.", "caution": "Some of these results are doubtful; see the notes after them.", "zero_of_the_shifts": "The blank only adds HfO₂ to HfO₂, which should shift nothing, yet its vacuum step lies 0.21 ± 0.05 V from that of the stack with no layer, for an unknown cause. So the zero of these shifts is unsure by about that much, and those from the blank were mostly more negative than the measured ones.", "threshold_shift_of_all_cells_V": {"mean": -0.258, "standard_error": 0.069, "cells": 127, "mean_from_the_stack_with_no_layer": -0.045}, "r2SCAN": {"vacuum_step_hafnia_less_silica_eV": -1.088, "slab_gap_eV": 4.225, "highest_filled_state_shares": {"Si": 0.0, "O": 0.94, "Hf": 0.04, "Pm": 0.01, "Zr": 0.01}, "lowest_empty_state_shares": {"Si": 0.01, "O": 0.38, "Hf": 0.42, "Pm": 0.01, "Zr": 0.18}, "threshold_shift_V": -0.87, "largest_force_left_eV_per_angstrom": 0.093, "dopants": {"Pm": {"effective_coordination_number": 5.7, "oxygen_bond_angstrom": 2.37, "share_of_its_oxygens_on_Si": 0.38, "share_of_its_oxygens_on_Hf": 0.77}, "Zr": {"effective_coordination_number": 5.11, "oxygen_bond_angstrom": 2.078, "share_of_its_oxygens_on_Si": 0.36, "share_of_its_oxygens_on_Hf": 0.73}}, "Si_O_Si_bridges": 42, "oxygens_on_one_Si": 11, "O_O_bonds": 0}, "structure_from_the_learned_potentials": {"cell_angstrom": [10.5, 10.5, 28.0], "elements": "Si Si Si O Si O Si O O O O Si Si Si Si O O Si O Si Si O O Si O Si O O Si O O Si O Si O Si Si O Si Si Si O O O O O O O O Si O O O O Si O O O O O O O O O O O O O O O O O O Hf Hf O O O O O O O O O Hf O O O O O O O O Hf O O O Hf O Hf O O Hf O Hf Hf Hf O O O Hf O O Hf Hf O O Hf O O Hf Hf O O O Hf Hf O O Hf Hf O Hf O O O O Hf Hf O O Hf O O O O O O O Pm O O Zr Pm Zr", "tags": "10111100011101110101110110100110100001000111000001010100100100000101011121111211211122212221211122121122112222222211222211212111121121211212122111111111111", "positions_angstrom": [[9.303, 10.427, 11.108], [4.583, 10.281, 6.291], [5.765, 6.576, 11.418], [5.923, 8.06, 12.08], [3.096, 7.051, 15.724], [8.462, 4.086, 10.235], [7.96, 3.932, 8.677], [3.571, 0.845, 5.533], [2.392, 4.998, 7.795], [4.744, 1.704, 11.627], [5.591, 6.668, 9.824], [8.718, 5.318, 11.26], [2.43, 1.911, 6.05], [3.388, 0.824, 11.668], [4.834, 3.002, 10.62], [3.114, 0.579, 10.05], [4.439, 0.126, 7.894], [3.3, 4.752, 12.111], [9.932, 1.533, 7.549], [0.439, 4.467, 13.37], [7.487, 8.524, 12.05], [4.436, 5.952, 12.113], [4.771, 2.489, 9.072], [0.846, 1.391, 13.024], [6.082, 3.753, 11.194], [3.667, 1.329, 8.696], [3.471, 3.928, 10.733], [2.744, 3.464, 5.622], [8.448, 7.494, 6.848], [5.986, 8.58, 15.336], [8.943, 0.962, 9.937], [3.612, 7.319, 6.578], [1.885, 6.516, 10.111], [7.721, 10.218, 6.11], [0.664, 5.128, 5.929], [2.115, 6.365, 8.627], [6.062, 6.389, 8.317], [8.191, 7.912, 13.385], [2.249, 4.91, 6.17], [8.604, 1.15, 8.403], [9.87, 1.815, 5.946], [3.88, 3.786, 13.318], [7.818, 8.084, 10.451], [9.62, 6.402, 10.458], [9.361, 3.34, 5.608], [0.924, 1.578, 5.481], [7.606, 2.42, 8.218], [9.434, 7.773, 8.126], [8.337, 8.736, 5.808], [9.286, 7.848, 9.789], [4.711, 6.505, 7.456], [2.104, 1.733, 12.089], [7.852, 10.403, 7.722], [4.194, 7.165, 16.948], [9.651, 4.77, 6.352], [9.295, 4.494, 7.924], [10.074, 9.146, 10.403], [6.132, 10.405, 5.764], [3.072, 6.178, 5.522], [9.525, 4.871, 12.63], [4.128, 8.732, 5.992], [7.008, 7.414, 7.542], [8.808, 6.131, 6.018], [6.715, 4.896, 8.306], [2.352, 7.602, 7.588], [9.719, 0.307, 16.905], [8.712, 0.802, 5.366], [1.208, 0.469, 14.294], [2.51, 1.845, 7.677], [7.947, 10.075, 11.937], [7.24, 5.846, 11.832], [0.78, 4.901, 14.901], [8.638, 1.746, 22.56], [2.96, 7.034, 18.585], [8.458, 10.278, 18.437], [1.764, 3.367, 16.83], [3.676, 1.87, 15.229], [8.608, 3.497, 20.606], [10.225, 0.675, 12.156], [0.38, 2.847, 13.556], [0.953, 8.732, 22.634], [2.698, 8.461, 15.075], [9.802, 5.235, 18.918], [1.836, 0.288, 16.777], [4.762, 5.235, 21.09], [8.642, 8.739, 22.57], [8.605, 10.486, 20.614], [1.92, 5.219, 18.618], [5.882, 3.488, 20.794], [3.392, 1.739, 22.572], [8.611, 6.997, 20.605], [4.402, 1.784, 18.739], [0.638, 6.991, 20.805], [3.11, 3.488, 18.528], [6.738, 0.388, 17.516], [9.464, 6.524, 16.68], [3.394, 8.73, 22.56], [7.352, 6.988, 22.186], [1.949, 8.742, 18.453], [10.018, 5.243, 21.092], [7.174, 8.766, 18.996], [4.342, 10.354, 16.73], [7.346, 3.492, 22.186], [3.359, 6.968, 20.612], [8.36, 7.122, 18.454], [3.07, 0.0, 18.441], [10.018, 8.738, 21.103], [3.352, 10.492, 20.616], [3.353, 3.479, 20.606], [3.392, 5.226, 22.566], [10.019, 1.74, 21.098], [0.951, 1.741, 22.629], [0.949, 5.24, 22.624], [7.35, 10.49, 22.194], [5.854, 8.958, 17.359], [9.732, 3.437, 16.998], [0.63, 3.49, 20.808], [2.103, 10.486, 22.204], [6.203, 8.736, 22.618], [0.631, 10.488, 20.82], [8.44, 3.617, 18.545], [5.884, 5.14, 17.297], [6.197, 5.239, 22.616], [4.314, 3.779, 16.746], [8.639, 5.247, 22.557], [0.401, 5.154, 17.086], [5.481, 1.78, 16.613], [6.382, 2.116, 14.952], [6.638, 7.015, 17.301], [2.102, 6.982, 22.197], [3.075, 10.466, 14.852], [4.451, 8.811, 18.948], [4.761, 1.74, 21.096], [9.785, 8.69, 18.908], [6.199, 1.745, 22.619], [9.478, 1.736, 18.97], [6.747, 3.222, 17.506], [4.77, 8.734, 21.094], [0.457, 1.765, 17.409], [5.877, 10.489, 20.81], [7.311, 5.285, 18.764], [2.102, 3.486, 22.195], [5.884, 6.984, 20.796], [4.495, 5.2, 18.921], [3.543, 10.272, 12.883], [3.488, 5.745, 14.917], [1.732, 4.97, 12.501], [1.833, 1.762, 18.884], [1.757, 6.743, 16.67], [6.31, 3.77, 13.522], [8.316, 8.707, 16.721], [6.643, 5.438, 15.304], [2.939, 3.79, 15.145], [0.316, 8.814, 16.54], [7.48, 7.397, 15.258]]}, "structure_after_r2SCAN": {"cell_angstrom": [10.5, 10.5, 28.0], "elements": "Si Si Si O Si O Si O O O O Si Si Si Si O O Si O Si Si O O Si O Si O O Si O O Si O Si O Si Si O Si Si Si O O O O O O O O Si O O O O Si O O O O O O O O O O O O O O O O O O Hf Hf O O O O O O O O O Hf O O O O O O O O Hf O O O Hf O Hf O O Hf O Hf Hf Hf O O O Hf O O Hf Hf O O Hf O O Hf Hf O O O Hf Hf O O Hf Hf O Hf O O O O Hf Hf O O Hf O O O O O O O Pm O O Zr Pm Zr", "tags": "10111100011101110101110110100110100001000111000001010100100100000101011121111211211122212221211122121122112222222211222211212111121121211212122111111111111", "positions_angstrom": [[9.278, 10.477, 11.093], [4.583, 10.281, 6.291], [5.7, 6.683, 11.377], [5.874, 8.172, 12.008], [2.903, 7.222, 15.541], [8.44, 4.123, 10.233], [7.96, 3.932, 8.677], [3.571, 0.845, 5.533], [2.392, 4.998, 7.795], [4.669, 1.785, 11.617], [5.555, 6.729, 9.788], [8.63, 5.394, 11.214], [2.43, 1.911, 6.05], [3.314, 0.914, 11.637], [4.812, 3.057, 10.597], [3.066, 0.612, 10.035], [4.439, 0.126, 7.894], [3.272, 4.854, 12.025], [9.932, 1.533, 7.549], [0.346, 4.595, 13.27], [7.436, 8.622, 11.958], [4.347, 6.096, 12.029], [4.771, 2.489, 9.072], [0.773, 1.535, 12.95], [6.06, 3.814, 11.156], [3.667, 1.329, 8.696], [3.466, 4.016, 10.662], [2.744, 3.464, 5.622], [8.448, 7.494, 6.848], [5.922, 8.754, 15.144], [8.955, 1.018, 9.928], [3.612, 7.319, 6.578], [1.874, 6.504, 10.111], [7.721, 10.218, 6.11], [0.664, 5.128, 5.929], [2.115, 6.365, 8.627], [6.062, 6.389, 8.317], [8.178, 7.985, 13.251], [2.249, 4.91, 6.17], [8.604, 1.15, 8.403], [9.87, 1.815, 5.946], [3.921, 3.924, 13.233], [7.765, 8.175, 10.368], [9.552, 6.462, 10.427], [9.361, 3.34, 5.608], [0.924, 1.578, 5.481], [7.606, 2.42, 8.218], [9.434, 7.773, 8.126], [8.337, 8.736, 5.808], [9.253, 7.908, 9.766], [4.711, 6.505, 7.456], [2.045, 1.868, 12.029], [7.852, 10.403, 7.722], [4.043, 7.34, 16.726], [9.651, 4.77, 6.352], [9.295, 4.494, 7.924], [10.042, 9.186, 10.408], [6.132, 10.405, 5.764], [3.072, 6.178, 5.522], [9.428, 5.004, 12.587], [4.128, 8.732, 5.992], [7.008, 7.414, 7.542], [8.808, 6.131, 6.018], [6.715, 4.896, 8.306], [2.352, 7.602, 7.588], [9.607, 0.458, 16.719], [8.712, 0.802, 5.366], [1.106, 0.686, 14.262], [2.51, 1.845, 7.677], [7.882, 10.172, 11.869], [7.16, 5.931, 11.782], [0.647, 5.063, 14.781], [8.479, 1.931, 22.362], [2.835, 7.181, 18.395], [8.315, 10.458, 18.223], [1.628, 3.53, 16.646], [3.552, 2.032, 15.118], [8.448, 3.682, 20.407], [10.189, 0.722, 12.136], [0.252, 2.983, 13.44], [0.794, 8.917, 22.435], [2.45, 8.633, 14.943], [9.65, 5.41, 18.726], [1.698, 0.41, 16.655], [4.603, 5.419, 20.892], [8.482, 8.923, 22.371], [8.446, 10.67, 20.415], [1.773, 5.373, 18.448], [5.723, 3.673, 20.595], [3.233, 1.924, 22.374], [8.452, 7.181, 20.406], [4.254, 1.959, 18.547], [0.478, 7.176, 20.606], [2.955, 3.654, 18.334], [6.599, 0.555, 17.325], [9.34, 6.715, 16.492], [3.234, 8.914, 22.362], [7.192, 7.172, 21.988], [1.813, 8.894, 18.301], [9.859, 5.427, 20.893], [7.038, 8.94, 18.798], [4.208, 10.501, 16.565], [7.187, 3.677, 21.988], [3.2, 7.153, 20.414], [8.222, 7.296, 18.27], [2.935, 0.158, 18.277], [9.859, 8.922, 20.905], [3.193, 10.676, 20.417], [3.194, 3.664, 20.408], [3.232, 5.41, 22.368], [9.859, 1.925, 20.9], [0.792, 1.925, 22.43], [0.789, 5.425, 22.426], [7.19, 10.674, 21.996], [5.724, 9.12, 17.16], [9.584, 3.609, 16.804], [0.471, 3.675, 20.609], [1.944, 10.671, 22.005], [6.043, 8.92, 22.419], [0.472, 10.672, 20.622], [8.289, 3.789, 18.347], [5.746, 5.323, 17.112], [6.038, 5.424, 22.417], [4.171, 3.984, 16.565], [8.479, 5.431, 22.359], [0.256, 5.319, 16.916], [5.349, 1.954, 16.442], [6.284, 2.271, 14.815], [6.51, 7.19, 17.104], [1.942, 7.167, 21.999], [2.946, 10.612, 14.776], [4.314, 8.97, 18.756], [4.602, 1.924, 20.898], [9.658, 8.867, 18.72], [6.04, 1.93, 22.421], [9.331, 1.914, 18.765], [6.584, 3.397, 17.347], [4.61, 8.918, 20.895], [0.317, 1.928, 17.212], [5.718, 10.674, 20.611], [7.172, 5.463, 18.566], [1.943, 3.671, 21.996], [5.724, 7.169, 20.597], [4.347, 5.407, 18.725], [3.425, 10.353, 12.834], [3.277, 5.925, 14.717], [1.699, 4.998, 12.444], [1.68, 1.944, 18.7], [1.6, 6.913, 16.531], [6.267, 3.929, 13.437], [8.218, 8.884, 16.566], [6.531, 5.579, 15.125], [2.822, 3.954, 14.972], [0.212, 8.968, 16.524], [7.41, 7.55, 15.113]]}, "notes_on_the_results": {"known_limit": "Where our DFT code holds a lanthanide's 4f shell in the core, it uses pslibrary's PAW files with an added f projector. That projector was set by agreement with VASP, so a repeat in VASP isn't wholly independent. "}, "run_times": ["melt and quench of 2 cells with the learned potential PET-MAD, 64 runs (155 atoms): 2,363 to 4,359 s each on 4 vCPUs (AMD EPYC, Intel Xeon).", "r²SCAN relaxation in our DFT code, 127 runs (155 atoms): 109 to 729 s each on 16 vCPUs (AMD EPYC, Intel Xeon).", "HSE06 single point in our DFT code, 4 runs (155 atoms): 402 to 594 s each on 16 vCPUs (AMD EPYC)."]}